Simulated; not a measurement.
{"formula": "SrS2", "space_group": "I4/mcm", "property": "point defect", "of": {"defect": "Cl on S's site"}, "method": {"name": "HSE06 supercell at one k-point, with the atoms held where r²SCAN left them after a search in PBEsol, and corrected for its size", "program": "VASP 6.6.1, with our DFT code for the band gap and the permittivities, and pydefect 0.10.1 for the correction", "known_error": "Twenty donors' levels were 0.13 eV from measured ones on average, but the eight deeper than 0.1 eV were 0.3 off and the worst 1.2; it binds localised holes less deeply than our study in r²SCAN, by up to 2 eV in the widest gaps."}, "notes": ["Charges from +1 to −3 were calculated, in a supercell of 48 atoms whose images lie 11.6 Å apart. There, at one mean-value k-point, away from Γ, VASP relaxed 18 defect structures with PBEsol, and then, with r²SCAN, the best at each charge that the defect held. A relaxation stops, often at its first step in the second functional, once it is predicted to gain under 4 meV more in the first or 8 meV in the second, and that gain is counted. One that runs out of steps may have up to 50 meV left. The size correction (after Kumagai and Oba) uses a static permittivity of 9.2 to 9.5 by axis.", "VASP then ran HSE06 on six of the defect's structures and on the perfect cell, with the atoms held. Those are the states that were stable in r²SCAN or might become so, and the hybrid hasn't tested any other charge. The valence-band top is the perfect cell's highest level, moved by r²SCAN's step from its k-point to the true top, and the gap of 2.4 eV is HSE06's by our DFT code.", "Only the nearest neighbours are listed, so longer bonds may be left out.", "The remaining notes are on the crystal's structure and ground state.", "The measured crystal that matches it was made under high pressure, and may be only metastable at normal pressure.", "The gap in r²SCAN is typically 20 to 30% too narrow, by our tests."], "caution": "Some of these results are doubtful; see the notes after them.", "values": {"host_band_gap_eV": 2.35, "stable_charges": null, "transition_levels": [{"charges": "+1/-1", "above_valence_band_eV": 0.71, "below_conduction_band_eV": 1.64}, {"charges": "-1/-3", "above_valence_band_eV": null, "below_conduction_band_eV": null}]}, "structure": {"cell": {"a": 6.128, "c": 7.683}, "sites": [["Sr", "4a", 0, 0, 0.25], ["S", "8h", 0.1218, 0.6218, 0]], "relaxed_in": "r²SCAN", "starting_structure": "a measured one from the Crystallography Open Database"}, "ground_state": {"method": "r²SCAN", "program": "our DFT code", "energy_above_hull_meV_per_atom": 22, "magnetic_order": "none"}, "notes_on_the_results": {"notes": ["The study in r²SCAN has these doubts. At a charge of −3, but for the move of the conduction-band bottom to HSE06's, electrons are bound hardly more deeply than in the perfect crystal, if at all, and may lie on the host. So that charge isn't counted. Whether a charge more negative than −1 is stable isn't known, since that turns on an energy that this method can't give. The hybrid ran only on its structures, so a level beside a charge of −3 isn't settled here either.", "As the Fermi level rises through the gap, the defect's charge seems to go from +1 to −1, then −3. (+1/−1) lies 0.71 eV above the valence-band top and 1.64 eV below the conduction-band bottom. It takes more than one electron at once, but there the charge 0 lies 0.00 eV higher, so near that a negative U isn't shown. (−1/−3) isn't settled, and came out 2.00 eV above the valence-band top and 0.35 eV below the conduction-band bottom. It takes more than one electron at once (negative U), and there the charge −2 lies 0.24 eV higher.", "Counting from the valence-band top, the study from r²SCAN's energies, in the same gap, has (+1/0) unsettled at 0.35 eV; (0/−1) at 0.95 eV; (−1/−3) at 1.95 eV. That study's energy at a charge of 0 isn't plain r²SCAN's, whose self-interaction tends to spread a carrier. The trapped hole's energy is taken from its orbital, as calculated in the same structure without that carrier. Not all of that study's levels are settled.", "At a charge of +1, it has 5 S at 2.99 to 3.48 Å and 4 Sr at 3.06 Å, where S had 5 S at 2.11 to 3.44 Å and 4 Sr at 3.10 Å, and one S atom has moved 0.8 Å away from the defect's site. At a charge of −1, it has 4 Sr at 2.95 Å and 5 S at 3.03 to 3.58 Å, where S had 3 S at 2.11 to 3.44 Å and 4 Sr at 3.10 Å, and lies 0.5 Å off the site. At a charge of −3, it has 4 Sr at 2.84 to 3.03 Å and 5 S at 3.11 to 3.35 Å, where S had 3 S at 2.11 to 3.44 Å and 2 Sr at 3.10 Å, and lies 0.6 Å off the site.", "With self-interaction taken out, the study in r²SCAN traps a hole 0.95 eV from the valence-band top, at a charge of 0. Methods can differ by half an eV or more on such a carrier, even on one structure.", "The remaining notes are on the crystal's structure and ground state.", "Only estimates put some other structures of this formula higher, so one may still be lower. They rest partly on a stored DFT result in ABINIT's r²SCAN, shifted by a fit to the scale of our DFT code's r²SCAN, and partly on a structure that a learned potential relaxed, and DFT didn't."]}, "run_times": {"this_property": ["Our DFT code, r²SCAN single point (6 atoms, 75 k-points): 6 s on 4 vCPUs (Intel Xeon Platinum 8259CL).", "Our DFT code, HSE06 single point with band energies (6 atoms, 75 k-points, bands at 4 k-points): 20 s on 16 vCPUs (Intel Xeon).", "Our DFT code, r²SCAN single point with band energies (6 atoms, 5×5×5 k-mesh, bands at 4 k-points): 7 s on 4 vCPUs (Intel Xeon).", "Our DFT code, r²SCAN DFPT Γ-point phonons, permittivity and Born charges with their ground state (6 atoms, 5×5×5 k-mesh, further k-points of its own for the field's response): 10 s on 16 vCPUs (AMD EPYC).", "pydefect, finite-size charge corrections, 35 runs: 1 to 4 s each on 4 vCPUs (AMD EPYC), summing to 97 s.", "Its runs, timed or not, include those on the perfect crystal, and the semilocal search for the defect's structures."]}}